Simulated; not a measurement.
{"formula": "CeNiSi", "space_group": "I4_1md", "property": "electric field gradients and quadrupole couplings", "method": {"name": "r²SCAN", "program": "our DFT code", "known_error": "In our tests on 74 crystals, none a known magnet or with a U, 83 quadrupole couplings lay typically 10% from the measured ones, but small ones can be far off, and in four salts with nearly degenerate d orbitals Fe's Mössbauer splittings were mostly 1.6 to 3 times too large."}, "notes": ["The gradients are for atoms at rest. Vzz is the tensor's principal value of largest size. A coupling is the size of eQVzz/h, for the isotope's tabulated quadrupole moment Q (Stone, IAEA, INDC(NDS)-0833, 2021).", "Spin–orbit coupling is left out, which can move the gradients at and beside Ce. In our tests it moved some heavy elements' by next to nothing, and Bi's in Bi₂Se₃ by over half.", "The gradient at Ni is less sure than the known error says. In our repeats of gradients over 0.3 × 10²¹ V/m² that passed our other checks, our DFT code's and VASP's sizes differed by over a quarter at 17 of 48 sites of Ni and 12 of 44 of Ir, against 4% of all others.", "The gradients are those of the magnetic state, whose order, uneven filling of the orbitals or slight distortion can give a site a gradient or an asymmetry that the structure's symmetry forbids. Where it makes a site's atoms differ, the largest is given. An NQR line leaves out the hyperfine field of that order, which would split it.", "The remaining notes are on the crystal's structure and ground state.", "r²SCAN leaves the 4f electron of trivalent Ce at the Fermi level, which can make an insulator a metal. A partly filled 4f shell has several states in r²SCAN, and a calculation can end in one that is up to 0.1 eV per atom above the lowest.", "r²SCAN can give a metal moments that are too large, or that the real one lacks, and can choose the wrong order."], "caution": "Some of these results are doubtful; see the notes after them.", "structure": {"cell": {"a": 4.038, "c": 13.893}, "sites": [["Ce", "4a", 0, 0, 0], ["Ni", "4a", 0, 0, 0.4121], ["Si", "4a", 0, 0, 0.5808]], "relaxed_in": "r²SCAN", "starting_structure": "a calculated one from the Materials Project"}, "values": {"sites": {"Ce": {"Vzz_1e21_V_per_m2": null}, "Ni": {"Vzz_1e21_V_per_m2": 7.66, "asymmetry": 0.06, "Vzz_axis": "at right angles to c", "isotope": "61Ni", "quadrupole_coupling_size_MHz": 30.0, "highest_NQR_line_MHz": 15.0}, "Si": {"Vzz_1e21_V_per_m2": 1.6, "asymmetry": 0.37}}}, "ground_state": {"method": "r²SCAN", "program": "our DFT code", "energy_above_hull_meV_per_atom": 4, "magnetic_order": "ferromagnetic"}, "notes_on_the_results": {"notes": ["In 10²¹ V/m², Vzz comes out as +2.15 (asymmetry 0.96) at Ce. That isn't given as a value, since the f shell may be partly filled, and this calculation can't be relied on for which of its orbitals are filled.", "Among the atoms of Ni, Vzz lies along 2 different directions.", "By Löwdin's projections, Ni's d orbitals hold 8.84 electrons, and dxy + dx²−y² − (dxz + dyz)/2 − dz² is −0.08, with z along the axis of Vzz. These counts move charge from anions to cations, so they compare only between sites with like neighbours, and to about 0.03 electron. A positive imbalance makes Vzz more positive, but uneven p orbitals, which aren't counted, often outweigh it.", "At Si, a coarser mesh of k-points may change the gradient by up to a quarter, or by 0.04 × 10²¹ V/m² where it is small.", "Where the asymmetry is near 1, Vzz's sign and axis say little."]}, "run_times": {"this_property": ["Our DFT code, r²SCAN single point with electric field gradients, 2 runs (6 atoms, spin-polarised): 74 s (1,728 k-points) and 2.8 min (3,456 k-points) on 16 vCPUs (AMD EPYC).", "Our DFT code, r²SCAN single point (6 atoms, 784 k-points, spin-polarised): 2.3 min on 4 vCPUs (AMD EPYC).", "Together these used 74 vCPU-minutes."]}}